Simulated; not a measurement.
{"formula": "MgFeTeO6", "space_group": "P312", "property": "electronic permittivity and Born charges", "method": {"name": "HSE06 perturbation theory, with the ions held, on the structure from r²SCAN+U (U = 2.5 eV on Fe), in its magnetic order and averaged over that order's domains", "program": "dft", "known_error": "In our tests of HSE06 on 15 magnetic insulators, beside four in which it gave no value or didn't finish, the electronic permittivity was typically 6% from the measured one, and no crystal's mean error was much over 10%, except in two compounds of Eu, whose values were 20 and 51% too high."}, "notes": ["The indices and the reflectance, at normal incidence, hold well below the gap and above the vibrations, and the polarisability is by Clausius and Mossotti's relation. A single permittivity is a mean over directions, and the single index and the reflectance follow from the mean electronic permittivity. The principal indices are listed lowest first, and the birefringence is their spread.", "Tensors have x along a and y in the plane of a and b, and a Born tensor is that of the atom at its site's listed position, with a row for each direction of the field.", "The structure's stability wasn't tested in HSE06.", "The values leave out spin–orbit coupling.", "The remaining notes are on the crystal's structure and ground state.", "In our tests on oxides, the gap in r²SCAN with a U missed measured ones by 0.5 eV on average, and was about as often too wide as too narrow.", "r²SCAN+U can choose the wrong magnetic order, or give one to a crystal that really has none."], "caution": "Some of these results are doubtful; see the notes after them.", "structure": {"cell": {"a": 5.022, "c": 4.543}, "sites": [["Mg", "1a", 0, 0, 0], ["Fe", "1d", "1/3", "2/3", 0.5], ["Te", "1f", "2/3", "1/3", 0.5], ["O", "6l", -0.0023, 0.3539, 0.7313]], "relaxed_in": "r²SCAN+U (U = 2.5 eV on Fe)", "starting_structure": "a guess, made by putting other elements into a structure that a learned potential had relaxed, and scaling its cell"}, "values": {"electronic_permittivity": 4.85, "refractive_index": 2.2, "principal_refractive_indices": [1.855, 2.355, 2.355], "birefringence": 0.5, "reflectance_below_the_gap": 0.141, "electronic_polarisability_Å3_per_formula_unit": 13.3, "electronic_permittivity_tensor": [[5.55, 0, 0], [0, 5.55, 0], [0, 0, 3.44]], "born_charges_e": [{"site": "Mg", "mean": 2.57, "tensor": [[2.36, 0, 0], [0, 2.36, 0], [0, 0, 2.99]]}, {"site": "Fe", "mean": 3.88, "tensor": [[4.69, 0, 0], [0, 4.69, 0], [0, 0, 2.27]]}, {"site": "Te", "mean": 5.25, "tensor": [[6.62, 0, 0], [0, 6.62, 0], [0, 0, 2.51]]}, {"site": "O", "mean": -1.95, "tensor": [[-2.42, -0.73, 0.07], [-0.82, -2.14, 0.37], [-0.05, 0.49, -1.3]]}]}, "ground_state": {"method": "r²SCAN+U", "program": "dft", "energy_above_hull_meV_per_atom": 101, "magnetic_order": "antiferromagnetic"}, "notes_on_the_results": {"notes": ["Where the gap without exact exchange is narrow or closed, as it is here, HSE06's electronic permittivity can be far off.", "HSE06's response is for the lower of two states of the electrons. That came from starting in the orbitals that a search with a U had found, and lies 39.7 meV per atom below a plain start's. Its largest moment is 3.3 μB, against the plain start's 1.9. The U serves only to start it, and there may be a still lower state.", "That response stands on its single point's k-mesh, as its run lacked the memory to refine it, and the error from that isn't known.", "The remaining notes are on the crystal's structure and ground state.", "In its magnetic order, a distortion strains the crystal by up to 2.6% and shifts atoms by up to 0.07 Å, which is averaged out in the structure that is given."]}, "run_times": {"this_property": ["HSE06 single point, 2 runs (18 atoms, 45 k-points, spin-polarised): 6.6 to 7.7 min each on 16 vCPUs (Intel Xeon).", "PBEsol+U single point (18 atoms, 18 k-points, spin-polarised): 17 s on 4 vCPUs (Intel Xeon).", "PBEsol+U single point (18 atoms, 18 k-points, spin-polarised): 7 s on 16 vCPUs (Intel Xeon).", "PBEsol+U search for the lowest filling of the orbitals (18 atoms, 18 k-points, spin-polarised, light settings): 19 s on 4 vCPUs (Intel Xeon).", "HSE06 DFPT permittivity and Born charges with their ground state, after a single point that gave their start (18 atoms, 45 k-points, spin-polarised): 61 min on 16 vCPUs (Intel Xeon).", "Together these used 20 vCPU-hours."]}}